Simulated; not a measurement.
{"formula": "Mo2Fe21B6", "space_group": "Fm-3m", "property": "magnetocrystalline anisotropy and orbital moments", "method": {"name": "r²SCAN with spin–orbit coupling, by second variation with a local stand-in for r²SCAN's exchange–correlation kernel in the spins' response", "program": "dft", "known_error": "We haven't tested its orbital moments against measurements."}, "notes": ["Orbital moments are means over a site's atoms, within atomic spheres, in second variation, and positive where parallel to the atom's spin.", "The finest k-mesh has 125 points, with 167 empty bands and a smearing of 0.1 eV.", "An element's sites are numbered as they come in the structure.", "The remaining notes are on the crystal's structure and ground state.", "r²SCAN puts the magnetic metals Cr, Fe and Co too low in energy beside many of their compounds, so one that has been made can seem unstable, most of all where that element is among its competing phases.", "r²SCAN can give a metal moments that are too large, or that the real one lacks, and can choose the wrong order."], "values": {"anisotropy_constant_MJ_per_m3": null, "spin_magnetisation_T": 1.79, "orbital_moments_μB": {"spins along a": {"Mo": -0.012, "Fe1": 0.045, "Fe2": 0.057, "Fe3": 0.055}}}, "structure": {"cell": {"a": 10.661}, "sites": [["Mo", "8c", 0.25, 0.25, 0.25], ["Fe", "4a", 0, 0, 0], ["Fe", "32f", 0.3823, 0.3823, 0.3823], ["Fe", "48h", 0, 0.1719, 0.1719], ["B", "24e", 0.276, 0, 0]], "relaxed_in": "r²SCAN", "starting_structure": "a calculated one from the Alexandria database"}, "ground_state": {"method": "r²SCAN", "program": "dft", "energy_above_hull_meV_per_atom": 64, "magnetic_order": "ferrimagnetic"}, "notes_on_the_results": {"notes": ["Spin–orbit coupling is added to the collinear state by second variation. In r²SCAN the spin moments within atomic spheres are Mo −0.82, Fe1 3.11, Fe2 2.07, Fe3 2.57, B −0.20 μB.", "The crystal and its order are cubic, so to second order in the coupling no direction is favoured. The fourth-order constant that is left isn't calculated. In a metal it is usually some hundredths of a MJ/m³, but can be much more where an atom has a large orbital moment."]}, "run_times": {"this_property": ["r²SCAN single point with force-theorem magnetic anisotropy (29 atoms, 5×5×5 k-mesh, spin-polarised): 29 s on 16 vCPUs (AMD EPYC)."]}}